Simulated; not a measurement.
{"formula": "Y4GaGeN", "space_group": "Cmcm", "property": "optical response and colour of a metal", "method": {"name": "r²SCAN", "program": "dft", "known_error": "In our tests on 21 metals, its reflectance near 633 nm missed the measured one by 4 percentage points in the median, but by 19 to 28 in copper, TiN and AuAl₂, and in an earlier test by 38 in VN."}, "notes": ["The spectrum is that of independent particles, without local fields or spin–orbit coupling. The free electrons' damping isn't calculated, but taken as 0.1 eV. The transitions between bands are smeared by 0.1 eV, and their lifetimes, which would smooth peaks and dips, are left out.", "A reflectance is a flat surface's at normal incidence, and the colour is that of its mirror reflection in daylight. They and ε are means over polarisations. The film is free-standing and has that mean ε, and the sunlight is AM1.5G. The sphere is far smaller than the wavelength, and a value for a range is a mean over photon energy."], "caution": "Some of these results are doubtful; see the notes after them.", "values": {"unscreened_plasma_energy_of_free_electrons_eV": null, "polarisation_of_plasmon_and_onset": "none, as they are those of the mean ε", "lowest_plasmon_eV": null, "interband_onset_eV": null, "reflectance_percent": {"450 nm": 39, "550 nm": 41, "633 nm": 49, "650 nm": 50}, "permittivity_at_633_nm": {"ε1": 0.2, "ε2": 15}, "interband_ε2": {"0.5 eV": 23, "0.75 eV": 29, "1 eV": 26, "1.25 eV": 22, "1.5 eV": 21, "2 eV": 14, "3 eV": 9.0, "5 eV": 7.8}, "colour_CIELAB": {"L*": 71, "a*": 5, "b*": 5, "C*": 7}, "sunlight_absorbed_by_an_opaque_piece_percent": 53, "daylight_through_a_10_nm_film_percent": 37, "width_of_hyperbolic_range_eV": 0.0, "absorption_of_a_small_sphere_in_water_um2_per_um3": {"400 to 700 nm": 19, "700 to 1350 nm": 5.3}, "mean_interband_ε2_from_800_to_2500_nm": 25}, "structure": {"cell": {"a": 6.491, "b": 15.372, "c": 6.49}, "sites": [["Y", "4c", 0, 0.0813, 0.25], ["Y", "4c", 0, 0.4198, 0.25], ["Y", "8d", 0.25, 0.25, 0], ["Ga", "4c", 0, 0.6133, 0.25], ["Ge", "4c", 0, 0.8876, 0.25], ["N", "4c", 0, 0.248, 0.25]], "relaxed_in": "r²SCAN", "starting_structure": "a calculated one from the Alexandria database"}, "ground_state": {"method": "r²SCAN", "program": "dft", "energy_above_hull_meV_per_atom": 69, "magnetic_order": "none"}, "notes_on_the_results": {"notes": ["In this method it is a semimetal, whose few free carriers depend on how the Fermi level is smeared. Their plasma energy comes out about 1.3 eV (1.1 along a, 1.6 along b and 1.1 along c), which is too rough to count as a value, and the plasmon gets none either.", "Up to 8 eV, the mean ε₂ of the transitions between bands has a local peak of 28 at 0.8 eV. It is already over 1 at 0.3 eV, the lowest energy that is looked at, so no onset is given.", "At 633 nm, by axis, ε is −0.53 + 15i along a, 3.1 + 16i along b and −1.9 + 13i along c. Depending on the polarisation, it reflects 50% along a, 47% along b and 50% along c, a contrast of 3 points.", "The absorption of a small sphere of it in water has no strong, clear peak between 0.5 and 5 eV, but rises to 57 μm² per μm³ by 5 eV. The sphere's plasmon needs ε₁ near −3.5 and a small ε₂.", "From 3.76 eV to 5.99 eV, ε₁ is negative for one polarisation and positive for another, and that is the widest of several such stretches. But to count as hyperbolic it has to be larger in size than ε₂ in both, and no such range is 0.05 eV wide. Within that stretch it comes nearest at 5.35 eV, where ε is −2.1 + 7.4i along a, 2.3 + 8.2i along b and −2.0 + 7.4i along c.", "The remaining notes are on the crystal's structure and ground state.", "The ground state's bands, in r²SCAN, touch or overlap only slightly, and that functional can close a real gap."]}, "run_times": {"this_property": ["r²SCAN single point with independent-particle optics (14 atoms, 200 k-points, 100-point k-mesh for the optics, 208 bands, k·p interpolation between the k-points): 3.4 min on 4 vCPUs (Intel Xeon)."]}}